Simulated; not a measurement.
{"formula": "Y2RhPt", "space_group": "Pmc2_1", "property": "orbital make-up of the electronic states", "method": {"name": "r²SCAN, with Löwdin's projections of the states", "program": "our DFT code", "known_error": "In our tests on 61 crystals, our DFT code and VASP agreed within 0.05 eV on a centre and 1 point on a share nine times in ten, but another choice of orbitals often changes a share by 10 to 60% of itself, and typically moves a centre by 0.1 eV, or by 0.3 for an early metal's d and 0.7 for a metal's p."}, "notes": ["Our DFT code projects the states on free atoms' orbitals, made orthogonal by Löwdin's method, and our own script averages over energy, so counts and shares are approximate.", "A shell's centre is the mean energy of the middle 80% of its filled states, over all its element's atoms, and its marks are the means around their 10% and 90% points. Its count includes its share of the bonds, so a formally empty shell has one too.", "Energies are from the Fermi level, and states are counted down to −12 eV, or −17 for Y 4d. A shell may have gaps between its marks, so its centre is a mean and needn't be a level. Weight in a distant band can pull a mark far out, and the centre too.", "Densities of states are of both spins, and are converged to about 5%, except beside narrow peaks and in dips. Those at the Fermi level are averaged over about 0.1 eV, so beside a steep edge they take in its tail.", "The rest of the states lies in shells that aren't named, such as most elements' outer s, or in no orbital, as between the atoms. Most metals' empty p shells aren't projected on, so their neighbours' counts and shares take in part of that weight.", "The d shell of Y is wide enough to take in part of the neighbours' states, so its weight in the filled states and at the Fermi level can be too high.", "These states are calculated without spin–orbit coupling, which would split Pt 5d."], "structure": {"cell": {"a": 4.35, "b": 5.604, "c": 7.081}, "sites": [["Y", "2a", 0, 0.1126, 0], ["Y", "2b", 0.5, 0.3872, 0.359], ["Rh", "2a", 0, 0.4152, 0.6337], ["Pt", "2b", 0.5, 0.1053, 0.7208]], "relaxed_in": "r²SCAN", "starting_structure": "a calculated one from the Open Quantum Materials Database"}, "values": {"filled_shells": {"Y 4d": {"electrons_per_atom": 1.9, "centre_eV": -2.51, "lower_mark_eV": -4.4, "upper_mark_eV": -0.5}, "Rh 4d": {"electrons_per_atom": 8.5, "centre_eV": -2.11, "lower_mark_eV": -3.8, "upper_mark_eV": -1.2}, "Pt 5d": {"electrons_per_atom": 9.0, "centre_eV": -3.51, "lower_mark_eV": -4.2, "upper_mark_eV": -1.9}}, "states_at_the_fermi_level_per_eV_per_atom": 0.49, "mean_states_per_eV_per_atom_in_ranges_from_the_fermi_level": {"−1.5 to 0 eV": 0.63, "−0.3 to 0 eV": 0.43, "0 to 0.3 eV": 0.55, "0 to 1.5 eV": 0.74}, "shares_at_the_fermi_level_percent": {"Y 4d": 55, "Rh 4d": 13, "Pt 5d": 6, "the rest": 27}, "states_at_the_fermi_level_per_eV_per_atom_of_its_element": {"Y 4d": 0.53, "Rh 4d": 0.25, "Pt 5d": 0.11}}, "ground_state": {"method": "r²SCAN", "program": "our DFT code", "energy_above_hull_meV_per_atom": 24, "magnetic_order": "none"}, "notes_on_the_results": {"notes": ["Within 1.5 eV of the Fermi level the density of states, per eV and atom and averaged over about 0.1 eV, is highest (2.06) at the lower end of that range. Within 1.5 eV of the Fermi level it is lowest (0.22) at −0.60 eV."]}, "run_times": {"this_property": ["Our DFT code, r²SCAN single point with density of states (8 atoms, 280 k-points, 1,800-point k-mesh for the density of states): 47 s on 16 vCPUs (AMD EPYC)."]}}